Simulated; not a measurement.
{"formula": "Cr2Al", "space_group": "I4/mmm", "property": "lattice thermal conductivity", "of": {"temperature_K": 600}, "method": {"name": "the phonons' Boltzmann equation with three-phonon, four-phonon and isotope scattering but none by electrons or spins, and wave-like tunnelling between branches, on forces from r²SCAN", "program": "The DFT code, phono3py 4.13 and FourPhonon 1.3, with our own scripts for the force constants", "known_error": "In our test of r²SCAN near 300 K on 44 crystals that are bonded in three dimensions, it lay typically 13% above single crystals' measured values and 50% above polycrystals', and one in ten was off by a factor of 2. None of those was a metal or a magnet, or held hydrogen."}, "notes": ["The conductivity is a mean over directions, for the perfect lattice as it is at 0 K, whether or not that survives to this temperature.", "The force constants were fitted to the forces in 84 randomly displaced supercells, without the long-range forces of Born charges, which need a gap.", "The forces are those of the antiferromagnetic state that was calculated, at 0 K. Heat that the spins carry is left out, and so is their scattering of phonons. That scattering would lower the lattice's part, above all where the spins are disordered.", "In r²SCAN the crystal has no gap, or one of under 0.1 eV. Heat that electrons carry, which is most of a good metal's, is left out, and so is their scattering of phonons. In our test, InAs, InSb and black phosphorus, whose calculated gaps are under 0.1 eV, came within 13% of their measured conductivities. Cu, TiC and θ-TaN came within 15% of the lattice's part in published calculations that have that scattering, but W was 4 times as high. Al was about 2 to 3.5 times as high as published even without it. TiN, HfN, TaC and NbC, which were checked for their high values, were 4 to 9 times as high as published lattice parts.", "The strongest bonds set the cubic forces' share, which says little of a loosely held atom.", "The carriers' medians are weighted by the heat that each mode carries, and that of the free path needn't be the product of the other two. These medians follow whichever modes still carry the heat, so more scattering can raise them.", "Branches are counted from the lowest at each wavevector.", "The phonons' mesh has 6,174 wavevectors, and a listed mode's share of the heat is that of all its equivalent wavevectors together. The modes nearest Γ also stand for the longer waves that the mesh misses, so their shares, and those of the lowest frequencies, depend on the mesh. The four-phonon rates are sampled at random, so the lifetime and share of a mode that is scattered mostly that way can be far off.", "The grains' walls are taken to scatter every phonon.", "The heat capacity and the diffusivity too are the vibrations' alone.", "The supercells' electrons are smeared by 0.2 eV, which weakens any anomaly that comes from the Fermi surface.", "Wavevectors q are in the reciprocal axes of the conventional cell.", "The remaining notes are on the crystal's structure and ground state.", "r²SCAN puts the magnetic metals Cr, Fe and Co too low in energy beside many of their compounds, so one that has been made can seem unstable, most of all where that element is among its competing phases.", "r²SCAN can give a metal moments that are too large, or that the real one lacks, and can choose the wrong order."], "values": {"conductivity_W_per_m_K": 26, "conductivity_by_axis_W_per_m_K": {"a": 28, "b": 28, "c": 22}, "isotopically_pure_conductivity_W_per_m_K": 28, "conductivity_in_100_nm_grains_W_per_m_K": 19, "lattice_thermal_diffusivity_mm2_per_s": 8.7, "isochoric_heat_capacity_MJ_per_m3_K": 3.0, "heat_carriers": {"median_free_path_nm": 26, "median_speed_km_per_s": 3.6, "median_lifetime_ps": 8.0, "percent_of_heat_capacity_that_carries_half_the_heat": 6.3}, "frequency_below_which_heat_is_carried_cm-1": {"50%": 175, "90%": 248}, "percent_of_heat_by_frequency_cm-1": {"0 to 50": 6, "50 to 100": 17, "100 to 150": 15, "150 to 200": 29, "200 to 250": 23, "250 to 300": 6, "over 300": 4}, "percent_of_heat_by_branch": {"1": 23, "2": 25, "3": 28, "4": 8, "5": 7, "6": 5, "7 to 9": 4}, "modes_that_carry_the_most_heat": [{"branch": 3, "at": "q = (1/21, 0, 0)", "equivalent_wavevectors": 4, "frequency_cm-1": 35, "speed_km_per_s": 6.6, "lifetime_ps": 62, "percent_of_heat": 1.3}, {"branch": 3, "at": "q = (1/21, 0, 1/7)", "equivalent_wavevectors": 8, "frequency_cm-1": 53, "speed_km_per_s": 7.0, "lifetime_ps": 29, "percent_of_heat": 1.2}, {"branch": 3, "at": "q = (1/21, 1/21, 1/7)", "equivalent_wavevectors": 8, "frequency_cm-1": 68, "speed_km_per_s": 7.2, "lifetime_ps": 22, "percent_of_heat": 0.9}, {"branch": 3, "at": "q = (1/21, 1/21, 0)", "equivalent_wavevectors": 4, "frequency_cm-1": 55, "speed_km_per_s": 7.3, "lifetime_ps": 36, "percent_of_heat": 0.8}, {"branch": 1, "at": "q = (1/21, 0, 0)", "equivalent_wavevectors": 4, "frequency_cm-1": 27, "speed_km_per_s": 5.1, "lifetime_ps": 46, "percent_of_heat": 0.6}, {"branch": 2, "at": "q = (2/21, 1/21, 1/7)", "equivalent_wavevectors": 16, "frequency_cm-1": 61, "speed_km_per_s": 4.7, "lifetime_ps": 20, "percent_of_heat": 0.6}, {"branch": 1, "at": "q = (2/21, 1/21, 1/7)", "equivalent_wavevectors": 16, "frequency_cm-1": 55, "speed_km_per_s": 4.2, "lifetime_ps": 22, "percent_of_heat": 0.5}, {"branch": 2, "at": "q = (1/21, 0, 1/7)", "equivalent_wavevectors": 8, "frequency_cm-1": 38, "speed_km_per_s": 5.0, "lifetime_ps": 24, "percent_of_heat": 0.5}], "heat_capacity_weighted_anharmonic_linewidth_percent_of_frequency": 0.45, "cubic_forces_at_classical_thermal_displacements_percent_of_harmonic": 16, "four_phonon_percent_of_heat_carrying_phonons_scattering": 15, "tunnelling_percent_of_conductivity": 0}, "structure": {"cell": {"a": 3.01, "c": 8.852}, "sites": [["Cr", "4e", 0, 0, 0.3253], ["Al", "2a", 0, 0, 0]], "relaxed_in": "r²SCAN", "starting_structure": "a calculated one from the Materials Project"}, "ground_state": {"method": "r²SCAN", "program": "dft", "energy_above_hull_meV_per_atom": 15, "magnetic_order": "antiferromagnetic"}, "notes_on_the_results": {"notes": ["The conductivity would be 28% higher without four-phonon scattering, and 4% lower in the relaxation-time approximation.", "Our own correction for the longest sound waves, which phono3py's mesh samples poorly, gives 3% of the conductivity.", "A separate calculation of its harmonic spectrum, by frozen waves, found no imaginary mode at its own wavevectors."]}, "run_times": {"this_property": ["Drawing of randomly displaced supercells: 1 s on 4 vCPUs (AMD EPYC).", "r²SCAN single point, 88 runs (spin-polarised): from 11 s (18 atoms, 72 k-points) to 64 s (30 atoms, 100 k-points) on 16 vCPUs, summing to 43 min.", "phono3py and FourPhonon, phonon Boltzmann transport with three-phonon scattering and randomly sampled four-phonon processes, after a fit of force constants to given forces (3 atoms, 6,174 three-phonon q-points): 5.0 min on 16 vCPUs (AMD EPYC).", "Together these used 13 vCPU-hours."]}}